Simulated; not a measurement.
{"formula": "ZnCr2S4", "space_group": "Fd-3m", "property": "the elastic constants, and the bulk, shear and Young's moduli", "method": {"name": "small strains, starting from the crystal as relaxed in vdW-DF3-opt2", "program": "VASP 6.6.1", "run_in": "vdW-DF3-opt2", "as_run": ["VASP strained the relaxed crystal, in vdW-DF3-opt2."], "in_general": "The cell is strained slightly along each independent direction, its atoms are relaxed, and the elastic constants are read from the stresses, in the ground state's own method and magnetic order. The moduli are Hill's means for a dense polycrystal at 0 K. They say how a perfect crystal gives at first, and nothing of when it yields or breaks. Our DFT code, VASP or ABINIT gives the forces and stresses, and our own scripts fit the constants to them. Outside our DFT code they also relax the atoms, and they correct VASP's stress for its cutoff."}, "notes": ["VASP strained the relaxed crystal, in vdW-DF3-opt2."], "structure": {"origin_choice": 2, "cell": {"a": 9.932}, "sites": [["Zn", "8a", 0.125, 0.125, 0.125], ["Cr", "16d", 0.5, 0.5, 0.5], ["S", "32e", 0.2599, 0.2599, 0.2599]], "relaxed_in": "vdW-DF3-opt2", "starting_structure": "a measured one from the Crystallography Open Database"}, "values": {"bulk_modulus_in_GPa": 93, "shear_modulus_in_GPa": 40, "Young's_modulus_in_GPa": 104}, "notes_on_the_results": {"notes": ["Elastic constants in GPa (atoms relaxed under strains of about 1%, averaged over magnetic domains): C₁₁ = 136, C₁₂ = 70.8, C₄₄ = 45.0.", "A polycrystal, by Hill's mean: bulk modulus 92.5 GPa, shear modulus 39.5 GPa, Young's modulus 104 GPa, Poisson's ratio 0.31."]}, "run_times": {"this_calculation": ["The learned potential PET-OMat, finite-difference Hessian to precondition DFT's relaxation, 5 runs (28 atoms): 9 to 10 s each on 4 vCPUs (Intel Xeon), summing to 49 s.", "VASP, vdW-DF3-opt2 relaxation in a fixed cell for the elastic constants, 5 runs (28 atoms, 108 k-points, spin-polarised): from 11 min (2 steps) to 29 min (4 steps) on 32 vCPUs, summing to 2.0 h.", "Together these used 64 vCPU-hours."]}}